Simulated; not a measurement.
{"fragment": "O3", "formula": "O3", "covered_by": "(EtCp)*, 2 in the cell, or 1.3 a nm²", "abbreviations": {"EtCp": "ethylcyclopentadienyl, C7H9"}, "face": "Ru(0001)", "about": "Part of a network of reactions for the thermal atomic layer deposition of Ru on itself. The slab was cut from the crystal at rev-vdW-DF2's lattice (a = 2.711, c = 4.276 Å), and is 6.4 Å thick, with its lowest 50% of atoms held. In rev-vdW-DF2's tests of this slab with Cl, CO and an adatom, a finer k-mesh than the energies' moved an energy of adsorption by up to 0.01 eV (0.5%), a wider cell (where the site was the same) by 0.01 eV (0.6%), and more held layers by 0.07 eV (3.3%), where the percentages are of those energies' mean size.", "method": "Plane-wave PAW DFT in our DFT code. rev-vdW-DF2 made the structures and vibrations, from starts that learned potentials proposed, and r²SCAN+rVV10, optB88-vdW and RPBE are single points on those structures. optB88-vdW is close kin to rev-vdW-DF2, so their agreement shows little. RPBE has no dispersion, so it binds large fragments too weakly, to the slab and to each other. A star marks what is adsorbed. Energies are electronic, with no zero-point energy unless they say so. PET-MAD ran with D3 dispersion. The slab is Ru100, with its lowest 50 atoms held, in a cell of 1.59 nm² by 25 Å, with a dipole correction. Its k-mesh is 2×2 shifted for structures and 3×3 shifted for energies, which are extrapolated from a Gaussian smearing of 0.2 eV. Each energy had a search for lower electronic states. rev-vdW-DF2's also tested for a magnet, and the other methods have spin only where it found one. In a bond or a structure the slab's atoms are marked (s) and the layer's (l), and z is from the slab's highest atom under the layer alone. Atoms count as bonded within 1.22 times the sum of their covalent radii plus 0.1 Å, and hollows of different stacking aren't told apart. The layer's copies are spectators, and whatever the equation names is added to them. Every structure has that same count, which stay whole on the slab but are arranged anew, and its energy is taken against the layer alone, as its own search arranged it, which needn't be the lowest way. What is added can squeeze the spectators into the rest of a small cell, which can cost more than on a wide face at this coverage. Only a metal atom that is added, bare or in a complex, may bond to spectators, and not if one of its ligands is their like. Any other bond to one counts as another species, and so as another step. Whether such a layer would form, or last at a process's temperature, isn't tested here.", "the_layer_alone_in_rev-vdW-DF2": {"copies_by_their_bonds": {"C to 1 Ru (×5)": 2}}, "known_errors": ["Against 9 binding energies of H, O and small molecules on Ru, Rh and Ir, derived from measurements, the mean absolute error was 0.33 eV (29% of the mean size) in rev-vdW-DF2, 0.49 (43%) in r²SCAN+rVV10, 0.33 (29%) in optB88-vdW and 0.29 (25%) in RPBE. In rev-vdW-DF2, all of them were too strong. RPBE's error is mostly that of NH₃ and two alkanes, which it binds too weakly or not at all. In rev-vdW-DF2, 7 differences between them of over 0.2 eV (0.61 on average) were 25% off, and 100% had the right sign. So rev-vdW-DF2 missed our pass mark (0.2 eV and 25%, with differences under 50% off and 85% right in sign). Trends between faces are barely tested. No measured case had a halogen, a precursor or a large ligand, or was on Mo or a compound.", "That check is of clean faces. Among spectators only two values were checked, water's binding among O on Ru and CO's barrier to burning among O on Rh (with 0.44 of a layer, against the measured 0.5), and the mean absolute error was 0.18 eV (20% of the mean size) in rev-vdW-DF2, 0.33 (37%) in r²SCAN+rVV10, 0.18 (21%) in optB88-vdW and 0.27 (30%) in RPBE. These are too few for a pass.", "A lower arrangement may exist. A fragment that is no step's reactant has seldom had such a start.", "Of 161 random states and tops on covered faces, a search twice as long from another seed found one lower by over 0.1 eV for 29 (18%), by 1.12 eV at most, and only a higher one for 25. It found one for 1 of the 2 that had none.", "In 14 random cases with no spin in the narrower cells, VASP's r²SCAN+rVV10 gave the saddles' heights over their two ends within 0.008 eV of this program's on average (1.0% of their mean size), and 0.04 eV at worst."], "search": "The learned potential PET-MAD relaxed 56 starts, and then 32 changes to the lowest. The starts brought the free molecule down onto the layer or into a hole in it, or took its poses from the clean face, so a lower form may lie behind a barrier. Some were set aside, as it broke up (38 starts). Another learned potential relaxed the lowest again. DFT relaxed 5 of the proposed structures.", "outcome": "No minimum was found in which it and the layer both stay whole, with no bond between them that would count as another species. In rev-vdW-DF2 the lowest of the starts that broke gave 3 O*.", "run_times": ["a search for a fragment's layers with the learned potential PET-MAD (244 atoms): 4,527 s on 16 vCPUs (AMD EPYC).", "anneals by molecular dynamics, and relaxations with a learned potential, and not DFT (132 atoms): 118 s on one shared H100.", "relaxations with a learned potential, and not DFT, 2 runs (132 to 135 atoms): 2 to 3 s each on one shared H100.", "rev-vdW-DF2 relaxation of a slab in our DFT code, 9 runs (132 to 135 atoms): 571 to 3,149 s each on 16 vCPUs (AMD EPYC, Intel Xeon).", "rev-vdW-DF2 single point on a slab in our DFT code, with a search for lower electronic states, 5 runs (132 to 135 atoms): 63 to 4,339 s each on 16 vCPUs (AMD EPYC, Intel Xeon).", "a search for a fragment's poses with the learned potential PET-MAD (103 atoms): 929 s on 16 vCPUs (AMD EPYC).", "a search for a fragment's poses among spectators with the learned potential PET-MAD (135 atoms): 1,636 s on 16 vCPUs (Intel Xeon).", "r²SCAN+rVV10 single point on a slab in our DFT code, with a search for lower electronic states, 2 runs (132 atoms): 527 to 1,544 s each on 16 vCPUs (AMD EPYC, Intel Xeon).", "optB88-vdW single point on a slab in our DFT code, with a search for lower electronic states, 2 runs (132 atoms): 120 to 393 s each on 16 vCPUs (AMD EPYC, Intel Xeon).", "RPBE single point on a slab in our DFT code, with a search for lower electronic states, 2 runs (132 atoms): 112 to 130 s each on 16 vCPUs (AMD EPYC, Intel Xeon).", "rev-vdW-DF2 relaxation with a molecule's height held in our DFT code, with the learned potential PET-MAD choosing the steps, 2 runs (135 atoms): 453 to 1,028 s each on 16 vCPUs (Intel Xeon).", "r²SCAN+rVV10 single point on a slab in our DFT code, with a search for lower electronic states (135 atoms): 993 s on 32 vCPUs (Intel Xeon).", "optB88-vdW single point on a slab in our DFT code, with a search for lower electronic states (135 atoms): 424 s on 32 vCPUs (Intel Xeon).", "RPBE single point on a slab in our DFT code, with a search for lower electronic states (135 atoms): 331 s on 32 vCPUs (Intel Xeon)."]}